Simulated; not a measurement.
{"formula": "Ca3(BO3)P", "space_group": "P6_3/mmc", "property": "electronic permittivity and Born charges", "method": {"name": "HSE06 perturbation theory, with the ions held, on the structure from r²SCAN", "program": "dft", "known_error": "In our tests of HSE06 on 19 crystals without moments, the electronic permittivity was typically 2% from the measured one, and at worst 35% too low."}, "notes": ["The indices and the reflectance, at normal incidence, hold well below the gap and above the vibrations, and the polarisability is by Clausius and Mossotti's relation. A single permittivity is a mean over directions, and the single index and the reflectance follow from the mean electronic permittivity. The principal indices are listed lowest first, and the birefringence is their spread.", "Tensors have x along a and y in the plane of a and b, and a Born tensor is that of the atom at its site's listed position, with a row for each direction of the field. An element's sites are numbered in the structure's order.", "The structure's stability wasn't tested in HSE06.", "The remaining notes are on the crystal's structure and ground state.", "The gap in r²SCAN is typically 20 to 30% too narrow, by our tests."], "values": {"electronic_permittivity": 4.42, "refractive_index": 2.1, "principal_refractive_indices": [2.014, 2.147, 2.147], "birefringence": 0.132, "reflectance_below_the_gap": 0.126, "electronic_polarisability_Å3_per_formula_unit": 16.7, "electronic_permittivity_tensor": [[4.61, 0, 0], [0, 4.61, 0], [0, 0, 4.06]], "born_charges_e": [{"site": "Ca1", "mean": 2.32, "tensor": [[2.16, 0, 0], [0, 2.16, 0], [0, 0, 2.65]]}, {"site": "Ca2", "mean": 2.31, "tensor": [[2.34, 0, 0], [0, 2.34, 0], [0, 0, 2.25]]}, {"site": "B", "mean": 2.28, "tensor": [[3.04, 0, 0], [0, 3.04, 0], [0, 0, 0.75]]}, {"site": "P", "mean": -2.66, "tensor": [[-2.77, 0, 0], [0, -2.77, 0], [0, 0, -2.42]]}, {"site": "O", "mean": -2.19, "tensor": [[-2.07, 0, 0], [0, -2.66, 0], [0, 0, -1.83]]}]}, "structure": {"cell": {"a": 5.052, "c": 11.87}, "sites": [["Ca", "2b", 0, 0, 0.25], ["Ca", "4f", "1/3", "2/3", 0.6029], ["B", "2c", "1/3", "2/3", 0.25], ["P", "2a", 0, 0, 0], ["O", "6h", 0.4895, 0.979, 0.25]], "relaxed_in": "r²SCAN", "starting_structure": "a calculated one, made by putting other elements into a structure from the Materials Project or the Crystallography Open Database and relaxing it with the learned potential PET-OMat"}, "ground_state": {"method": "r²SCAN", "program": "dft", "energy_above_hull_meV_per_atom": 0, "magnetic_order": "none"}, "run_times": {"this_property": ["HSE06 single point (16 atoms, 32 k-points): 20 s on 16 vCPUs (Intel Xeon).", "HSE06 DFPT permittivity and Born charges with their ground state (16 atoms, 32 k-points, further k-points of its own for the field's response): 59 s on 32 vCPUs (Intel Xeon).", "Together these used 37 vCPU-minutes."]}}